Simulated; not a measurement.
{"formula": "Y11Ta5O28", "space_group": "Pm", "property": "band gap under pressure", "method": {"name": "r²SCAN, from cells of slightly less and more volume with the shape and atoms relaxed, at 0 K", "program": "dft", "known_error": "In our tests of r²SCAN on nine mostly stiff crystals without moments, the gap's dE/d ln V was on average 1.0 eV from the measured one and its dE/dP 7 meV per GPa, though a soft crystal's error per GPa can be many times that."}, "notes": ["The slopes leave out spin–orbit coupling, which can change them.", "The remaining notes are on the crystal's structure and ground state.", "The gap in r²SCAN is typically 20 to 30% too narrow, by our tests."], "caution": "Some of these results are doubtful; see the notes after them.", "values": {"gap_slope_with_pressure_meV_per_GPa": -5.3, "gap_slope_with_log_volume_eV": 0.92, "least_direct_gap_slope_with_log_volume_eV": 0.16, "hydrostatic_bulk_modulus_GPa": 174}, "structure": {"cell": {"a": 7.394, "b": 7.376, "c": 10.431, "beta": 90.19}, "sites": [["Y", "1a", 0, 0, 0], ["Y", "1a", 0.0174, 0, 0.5163], ["Y", "1a", 0.4836, 0, 0.5114], ["Y", "1a", 0.5258, 0, 0.0007], ["Y", "1b", 0.027, 0.5, 0.9797], ["Y", "1b", 0.5172, 0.5, 0.4779], ["Y", "1b", 0.9973, 0.5, 0.4908], ["Y", "2c", 0.2364, 0.2426, 0.2493], ["Y", "2c", 0.7512, 0.2484, 0.7417], ["Ta", "1b", 0.4947, 0.5, 0.9709], ["Ta", "2c", 0.2505, 0.2763, 0.7312], ["Ta", "2c", 0.7576, 0.2517, 0.2418], ["O", "1a", 0.2478, 0, 0.3803], ["O", "1a", 0.2577, 0, 0.6757], ["O", "1a", 0.2678, 0, 0.1114], ["O", "1a", 0.7458, 0, 0.1688], ["O", "1a", 0.7597, 0, 0.8771], ["O", "1a", 0.7472, 0, 0.6119], ["O", "1b", 0.2503, 0.5, 0.3672], ["O", "1b", 0.2797, 0.5, 0.8408], ["O", "1b", 0.291, 0.5, 0.0921], ["O", "1b", 0.74, 0.5, 0.8832], ["O", "1b", 0.7522, 0.5, 0.6085], ["O", "1b", 0.7568, 0.5, 0.3126], ["O", "2c", 0.0341, 0.2641, 0.6205], ["O", "2c", 0.0592, 0.2324, 0.8656], ["O", "2c", 0.4666, 0.2455, 0.8756], ["O", "2c", 0.4649, 0.273, 0.6187], ["O", "2c", 0.5503, 0.2167, 0.3542], ["O", "2c", 0.5996, 0.3156, 0.0975], ["O", "2c", 0.9519, 0.2182, 0.3668], ["O", "2c", 0.9751, 0.2772, 0.1243]], "relaxed_in": "r²SCAN", "starting_structure": "a calculated one from the Materials Project"}, "ground_state": {"method": "r²SCAN", "program": "dft", "energy_above_hull_meV_per_atom": 30, "band_gap_eV": 1.27, "band_gap_with_spin_orbit_eV": 1.2, "magnetic_order": "none"}, "notes_on_the_results": {"notes": ["With 2% less and more volume (steps of 0.02 in ln V), and the shape and atoms relaxed, the pressure changes by +3.68 and −3.28 GPa, which is a bulk modulus of 174 GPa. Each 1% of volume changes a by 0.41%, b by 0.28% and c by 0.32%, and the angles too.", "The r²SCAN gap changes by −19 meV when squeezed and by +18 meV when stretched, so dE/d ln V is 0.92 eV and dE/dP is −5.3 meV per GPa.", "The least direct gap changes by −5 meV when squeezed and by +2 meV when stretched, so its dE/d ln V is 0.16 eV and its dE/dP is −0.9 meV per GPa. The two sides differ, so that slope is rough.", "A slope of under 1 eV in the volume is within the method's error, so even its sign is unsure.", "The remaining notes are on the crystal's structure and ground state.", "Another structure of this formula, one from the Materials Project in space group P1, lies 9 meV per atom below the crystal."]}, "run_times": {"this_property": ["r²SCAN relaxation in a fixed cell, 9 runs (44 atoms, 72 k-points): from 83 s (5 steps) to 3.3 min (9 steps) on 16 vCPUs (AMD EPYC), summing to 24 min.", "r²SCAN single point with band energies, 3 runs (44 atoms, 18 k-points, bands at 39 k-points): 29 to 35 s each on 16 vCPUs (AMD EPYC), summing to 98 s.", "Together these used 6.8 vCPU-hours."]}}